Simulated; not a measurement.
{"formula": "HgNbCl4", "space_group": "P4/mcc", "property": "band gap", "method": {"name": "HSE06, without phonons or spin–orbit coupling, but for the values that name the coupling", "program": "dft", "known_error": "In our tests HSE06 closed several narrow gaps, of up to 0.3 eV, and an optical one of 0.75 eV. A zero can also be false where the real crystal has a lower symmetry."}, "notes": ["The calculation keeps the crystal's symmetry, so it could miss a gap that needs orbitals or charges to order, or atoms to pair."], "values": {"band_gap_eV": 0.0, "band_gap_with_spin_orbit_eV": 0.0}, "structure": {"cell": {"a": 7.158, "c": 5.719}, "sites": [["Hg", "2a", 0, 0, 0.25], ["Nb", "2c", 0.5, 0.5, 0.25], ["Cl", "8m", 0.2274, 0.3885, 0]], "relaxed_in": "r²SCAN+rVV10", "starting_structure": "a calculated one from the Alexandria database"}, "ground_state": {"method": "r²SCAN+rVV10", "program": "dft", "energy_above_hull_meV_per_atom": 84, "band_gap_eV": 0.0, "band_gap_with_spin_orbit_eV": 0.0, "magnetic_order": "none"}, "notes_on_the_results": {"notes": ["When HSE06 is made self-consistent with spin–orbit coupling, there is still no gap.", "The remaining notes are on the crystal's structure and ground state.", "The crystal's relaxation began in space group C2/c with 12 atoms in the primitive cell, and ended within 0.03 Å of the higher symmetry of space group P4/mcc."]}, "run_times": {"this_property": ["HSE06 single point with band energies (12 atoms, 54 k-points, bands at 6 k-points): 24 s on 16 vCPUs (Intel Xeon).", "HSE06 single point (12 atoms, 54 k-points): 28 s on 16 vCPUs (Intel Xeon).", "r²SCAN+SOC single point with band energies (12 atoms, 96 k-points, with a search for the band edges over many further k-points): 32 s on 16 vCPUs (Intel Xeon).", "HSE06+SOC single point with band energies (12 atoms, 54 k-points, bands at 3 k-points): 3.8 min on 32 vCPUs (Intel Xeon).", "r²SCAN single point (12 atoms, 30 k-points): 10 s on 4 vCPUs (Intel Xeon).", "r²SCAN single point (12 atoms, 300 k-points): 19 s on 16 vCPUs (Intel Xeon).", "r²SCAN single point with band energies (12 atoms, 144 k-points, bands at 216 k-points): 18 s on 16 vCPUs (Intel Xeon).", "Together these used 2.5 vCPU-hours."]}}